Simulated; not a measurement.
{"series": "The residual resistivity of TiSi2 (C54) with Ti on sites of Si", "what_changes": "their number", "about": "These values are gathered from the members' own records, and the series may have further members that aren't given here. A pair of members is compared in the methods that have both. The methods disagree on it if two put it in opposite orders, each by more than any stated margin, and it's otherwise too close to tell if one is within that margin. Signs are counted likewise. A percentage is null where the mean size is within the margin. Agreement between methods doesn't show that they're right.", "quantities": [{"quantity": "the residual resistivity, in µΩ·cm", "methods_and_checks": ["The Kubo–Greenwood formula on plane-wave DFT in VASP, with our own extrapolation from an added scattering rate η to none, in three random supercells of about 200 sites, with their atoms at rest after relaxations by a learned potential and then PBEsol. The cells' scatter leaves a value unsure by several per cent or more, in all the methods alike, so close members' order is unsure. We didn't calculate whether a crystal would hold so much disorder. We compared about 680 of our results with about 3 defects for each 100 sites, in PBEsol, with the dilute limit by another method and program, which they needn't match exactly. In hosts with ample carriers, about 530 defects with no spin gave a median of 0.99 times that limit, with four fifths between 0.78 and 1.22 times, and all between 0.3 and 2.5. Another 70 weak scatterers, whose limit is under 5 µΩ·cm, gave 0.8 to 2.3 times, and 34 that were run with spin 0.2 to 1.9. In semimetals and other hosts with few carriers, 46 gave 0.1 to 3.3 times. That leaves out the cases that we call unresolved and ten whose guests lay in another place, and no larger amount was compared. The functionals share these errors, so their spread is no bound on them. This method narrowly passed its lab check on crystals. r²SCAN (or PBEsol, for three with moments) was off by a factor of 1.32 on average, where our limit for passing is 1.35, against the measured residual resistivities of 21 crystals with 2 to 26% of vacancies or solutes. It gave 0.6 to 1.3 times the measured value, but 3.5 times for one nitride whose perfect crystal is unstable. It put in the right order all ten pairs that differ only in amount, and whose measured values differ by over 20%. None had interstitials or exchanged atoms, and none was of NiAl, TiN, Ru, Mo, Rh or Ir."], "members": [{"member": "2.9 for each 100 of all its sites, which is 4% of its Si sites", "r²SCAN": 70.3, "PBEsol": 72.8, "LDA": 74.2}, {"member": "6.2 for each 100 of all its sites, which is 9% of its Si sites", "r²SCAN": 126.0, "PBEsol": 128.0, "LDA": 130.0}, {"member": "11.9 for each 100 of all its sites, which is 18% of its Si sites", "note": "A cell changed its shape by 3%, which a film's surroundings might not allow.", "r²SCAN": 169.0, "PBEsol": 167.0, "LDA": 167.0}], "agreement": {"margin": 2.0, "all methods": {"on_each_member's_sign": {"agree": 3, "disagree": 0}, "on_each_pair's_order": {"agree": 3, "disagree": 0}}, "PBEsol against r²SCAN": {"on_each_member's_sign": {"agree": 3, "disagree": 0}, "on_each_pair's_order": {"agree": 3, "disagree": 0}, "mean_difference": 0.833, "mean_absolute_difference_as_percent_of_the_mean_size": 1.8, "mean_absolute_difference_in_changes_between_members_as_percent_of_their_mean_size": 4.6}, "LDA against r²SCAN": {"on_each_member's_sign": {"agree": 3, "disagree": 0}, "on_each_pair's_order": {"agree": 3, "disagree": 0}, "mean_difference": 1.97, "mean_absolute_difference_as_percent_of_the_mean_size": 2.7, "mean_absolute_difference_in_changes_between_members_as_percent_of_their_mean_size": 6.1}}}]}